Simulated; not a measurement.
{"title": "Ga(CH₃)₂* → GaCH₃* + CH₃*, at two bonded surface atoms (Ga–H and N–Ga(CH₃)₂) on GaN(10-10)", "sort": "decomposition of an adsorbed fragment", "process": "epitaxy on GaN from the vapour, or its doping, pretreatment or contamination", "equation": "Ga(CH₃)₂* → GaCH₃* + CH₃*", "surface": "GaN(10-10): the unreconstructed m-plane. It is clean but for the reacting site. The site is two bonded surface atoms (Ga and N), of which the first bears H and the second Ga(CH₃)₂. In the equation, * marks a group on the surface.", "series": [{"series": "decomposition of an adsorbed fragment, as the reaction changes (crystal: GaN; face: (10-10); cover of the other sites: none; site: two bonded surface atoms; group's atom: the anion; other atom's group: H)", "what_changes": "the reaction", "here": "Ga(CH₃)₂* → GaCH₃* + CH₃*, at two bonded surface atoms (Ga–H and N–Ga(CH₃)₂)"}, {"series": "decomposition of an adsorbed fragment, as the crystal changes (reaction: Ga(CH₃)₂* → GaCH₃* + CH₃*; face: (10-10); cover of the other sites: none; site: two bonded surface atoms; group's atom: the anion; other atom's group: H)", "what_changes": "the crystal", "here": "GaN, at two bonded surface atoms (Ga–H and N–Ga(CH₃)₂)"}], "method": {"slab": "The slab has 6 atomic layers, and was built at the bulk's r²SCAN+rVV10 lattice constants. Its lowest two layers are held, as is the underside's ending of H. The top's reconstruction and cover were chosen, and weren't tested against others. For this record DFT relaxed all but the 48 held atoms of the slab's 122 (Ga₄₉C₂H₂₃N₄₈), in a periodic cell of 12.71 by 10.35 Å at 90° (1.32 nm²) that is 25 Å high.", "dft": "Plane-wave PAW DFT in our DFT code, with a cutoff of 510 eV (around which the plane waves fade out), a 2×2 mesh of k-points shifted from Γ by 0.5 and 0.5 of a step, Gaussian smearing of 0.02 eV and a dipole correction. Structures were converged on r²SCAN+rVV10's own forces, to 0.03 eV/Å unless a doubt says otherwise, by our optimiser, in which a learned potential only chooses the next point. Each energy is then a single point with a search for lower electronic states, magnetic ones included. The values in HSE06-D3(BJ), rev-vdW-DF2, RPBE and ωB97M-V are such single points on r²SCAN+rVV10's structures, and not those methods' own minima or saddles. RPBE has no dispersion term, so can put a state that dispersion binds, as it does a large adsorbed molecule, far too high.", "search": "Paths were searched with the potential PET-MAD (PET-MAD-S 1.6, learned from r²SCAN without spin), with D3(BJ) added. From 12 choices of reacting atoms it relaxed 103 poses with the bonds half made, tried to climb from 16 of them to saddles, and drove the bonds from 10 other starts, and found 10 paths, repeats included. The choices were of these sorts: the group's CH₃ moves to a surface Ga atom that is three or more bonds from its site, and its Ga atom bonds to a surface N atom that is two bonds from its site; the group's CH₃ moves to a surface Ga atom that is three or more bonds from its site, and its Ga atom bonds to a surface Ga atom that is three or more bonds from its site; the group's CH₃ moves to a surface N atom that is two bonds from its site, and its Ga atom bonds to a surface Ga atom that is three or more bonds from its site; the group's CH₃ moves to a surface N atom that is two bonds from its site, and its Ga atom bonds to a surface N atom that is two bonds from its site. 3 of the lowest paths were then tried in DFT. The record gives one that runs downhill from the gas if there is one, and otherwise the lowest, preferring those without side reactions. Each saddle has a negative curvature in DFT, and was followed down on both sides. A lower path, or another reaction altogether, may exist.", "zero_point_terms": "They are harmonic, from the vibrations of 16 atoms at and around the reacting bonds, with all the others held. Each is for r²SCAN+rVV10's own states, and needn't suit a method whose value is between others.", "warnings": "The optimiser's points go through the program's interface for dynamics, which can warn of a trajectory's energy whenever the search jumps to an unrelated structure. A real change of electronic state at a given structure shows against its single point, and is then listed as a doubt."}, "known_errors": ["This sort of step missed our check against measurements. Against a barrier that we estimated from the measured lifetime of SiH₃ on Si(001) and an assumed prefactor, with zero-point terms added and the lowest of our mechanisms, r²SCAN+rVV10 was 0.34 eV too low (36% of its size). On the same structures the error was 0.34 eV (37%) in HSE06-D3(BJ), 0.53 eV (56%) in rev-vdW-DF2, 0.40 eV (43%) in RPBE.", "In 94 random steps of this kind, a second search with two to four times the tries found a path more than 0.1 eV lower, or one with no barrier, in 6, where barriers averaged 1.0 eV. Six slower ones hadn't ended, and neither search can find a mechanism that wasn't among its routes.", "On our structures, mostly of non-metals, VASP's single points repeated 133 of r²SCAN+rVV10's barriers to 0.008 eV on average (1% of their mean size), and 159 reaction energies to 0.012 eV (1%). A finer k-mesh moved such values by under 0.01 eV on average (under 1%), and by 0.17 eV at most.", "Energies are electronic ones, extrapolated to no smearing, with no zero-point, thermal or entropy terms and no spin–orbit coupling. They hold for this slab and coverage, and the slab's size wasn't varied for this case."], "reacting_bonds": {"site_and_mechanism": "the group's CH₃ moves to a surface Ga atom that is three or more bonds from its site, and its Ga atom bonds to a surface N atom that is two bonds from its site", "bonds_to_form": ["C115–Ga1", "Ga114–N5"], "bonds_to_break": ["Ga114–C115"]}, "outcome": "Two saddles were found on the path.", "values": [{"quantity": "barrier", "definition": "The energy of saddle 2 less that of the surface before the step. It's the path's largest rise from a minimum to a later saddle.", "eV": {"r²SCAN+rVV10": 0.2, "HSE06-D3(BJ)": 0.19, "rev-vdW-DF2": 0.27, "RPBE": 0.32, "ωB97M-V": 0.24}, "agreement": "The slab's 4 methods with dispersion span 0.08 eV, or 40% of r²SCAN+rVV10's value.", "zero_point_term_to_add_eV": {"r²SCAN+rVV10": -0.03}}, {"quantity": "reverse barrier", "definition": "The energy of saddle 2 less that of the path's end. It's the largest such rise on the way back from the path's end.", "eV": {"r²SCAN+rVV10": 0.4, "HSE06-D3(BJ)": 0.36, "rev-vdW-DF2": 0.47, "RPBE": 0.52, "ωB97M-V": 0.4}, "agreement": "The slab's 4 methods with dispersion span 0.11 eV, or 27% of r²SCAN+rVV10's value.", "zero_point_term_to_add_eV": {"r²SCAN+rVV10": -0.03}}, {"quantity": "reaction energy", "definition": "The energy of the path's end less that of the surface before the step. It's negative where the step releases energy. The product is the minimum in which this path ends, and may not be the lowest.", "eV": {"r²SCAN+rVV10": -0.2, "HSE06-D3(BJ)": -0.17, "rev-vdW-DF2": -0.2, "RPBE": -0.21, "ωB97M-V": -0.16}, "agreement": "The slab's 4 methods with dispersion agree on the sign, and span 0.04 eV, or 20% of r²SCAN+rVV10's value. RPBE, without dispersion, has the same sign as r²SCAN+rVV10.", "zero_point_term_to_add_eV": {"r²SCAN+rVV10": 0.0}}, {"quantity": "reaction energy to the lowest product found", "definition": "The same equation's energy, to the lowest product of a separate search over sites and conformers, which a learned potential proposed and DFT relaxed. No path to that product was calculated. This case's series take this value. Its route or site, before it relaxed: the group's CH₃ moves to a surface N atom that is two bonds from its site, and its Ga atom bonds to a surface Ga atom that is three or more bonds from its site. In it Ga1 is bonded to N22, N5, N21 and Ga114; N5 is bonded to C115, Ga25, Ga26 and Ga1; Ga114 is bonded to C119, N13 and Ga1; C115 is bonded to H117, H116, H118 and N5.", "eV": {"r²SCAN+rVV10": -0.31, "HSE06-D3(BJ)": -0.37, "rev-vdW-DF2": -0.48, "RPBE": -0.38, "ωB97M-V": -0.31}, "agreement": "The slab's 4 methods with dispersion agree on the sign, and span 0.17 eV, or 55% of r²SCAN+rVV10's value. RPBE, without dispersion, has the same sign as r²SCAN+rVV10."}], "rate_constants": {"about": "log₁₀ of rates in s⁻¹ over one saddle at one site, by harmonic transition-state theory. Each takes its method's energies, and r²SCAN+rVV10's quantum vibrations of the atoms that the zero-point terms cover, with those under 50 cm⁻¹ raised to that. The spread is that of the methods with dispersion. It isn't the whole error, since tunnelling, other paths, anharmonic motion and the other atoms' entropy are left out. None is given where a barrier is too low for the theory, or from a molecule that the method binds by under 3kT. They haven't been checked against measurements, and aren't rates of growth or etching.", "tables": [{"of": "From the surface before the step over saddle 2.", "rates": [{"celsius": 700, "log10_per_second": {"r²SCAN+rVV10": 11.3, "HSE06-D3(BJ)": 11.3, "rev-vdW-DF2": 10.9, "RPBE": 10.7, "ωB97M-V": 11.1}, "spread_in_decades": 0.4}, {"celsius": 900, "log10_per_second": {"r²SCAN+rVV10": 11.4, "HSE06-D3(BJ)": 11.5, "rev-vdW-DF2": 11.1, "RPBE": 10.9, "ωB97M-V": 11.2}, "spread_in_decades": 0.4}, {"celsius": 1100, "log10_per_second": {"r²SCAN+rVV10": 11.5, "HSE06-D3(BJ)": 11.6, "rev-vdW-DF2": 11.3, "RPBE": 11.1, "ωB97M-V": 11.4}, "spread_in_decades": 0.3}]}, {"of": "Backwards from the path's end over saddle 2.", "rates": [{"celsius": 700, "log10_per_second": {"r²SCAN+rVV10": 10.4, "HSE06-D3(BJ)": 10.5, "rev-vdW-DF2": 10.0, "RPBE": 9.7, "ωB97M-V": 10.3}, "spread_in_decades": 0.5}, {"celsius": 900, "log10_per_second": {"r²SCAN+rVV10": 10.7, "HSE06-D3(BJ)": 10.8, "rev-vdW-DF2": 10.4, "RPBE": 10.1, "ωB97M-V": 10.7}, "spread_in_decades": 0.4}, {"celsius": 1100, "log10_per_second": {"r²SCAN+rVV10": 10.9, "HSE06-D3(BJ)": 11.0, "rev-vdW-DF2": 10.7, "RPBE": 10.5, "ωB97M-V": 10.9}, "spread_in_decades": 0.3}]}]}, "notes": ["Where two minima follow each other on the path, the saddle between them wasn't located. They can differ in conformation or in bonding."], "states": {"about": "All of these are r²SCAN+rVV10's, unless a key names another method. An atom's number is its place in the cell, and a bonded neighbour is any atom within about 1.3 times the sum of the covalent radii, which at a saddle can be a mere contact. Energies count from the surface before the step, with any arriving gas far away. An imaginary wavenumber is from DFT's curvature along a direction that the optimiser's model gave, so its size is a lower limit. A slab's gap and edges are those of the whole thin slab at its k-points, surface states and underside included, so they aren't the material's own. Those points omit Γ, so they can overstate even the slab's gap, and serve only to compare states. The dipole is the whole cell's, and is positive where its positive end is on top.", "in_order": [{"state": "the surface before the step", "is": "a minimum", "energy_eV": 0.0, "lengths_Å": {"C115–Ga1": 4.08, "Ga114–N5": 3.62, "Ga114–C115": 1.94}, "bonded_neighbours_Å": {"Ga1": "N5 1.82, N22 1.89, N21 1.90", "N5": "Ga1 1.82, Ga26 1.88, Ga25 1.89", "Ga114": "N6 1.91, C115 1.94, C119 1.97", "C115": "H116 1.09, H117 1.09, H118 1.09, Ga114 1.94"}, "bader_charges_e": {"Ga1": 1.55, "N5": -1.59, "Ga114": 1.38, "C115": -0.41}, "gap_eV": {"r²SCAN+rVV10": 2.67, "HSE06-D3(BJ)": 3.5}, "band_edges_from_the_vacuum_eV": {"r²SCAN+rVV10": {"highest_filled": -5.61, "lowest_empty": -2.94}, "HSE06-D3(BJ)": {"highest_filled": -6.05, "lowest_empty": -2.55}}, "dipole_e_Å": 0.34}, {"state": "the path's start", "is": "a minimum", "energy_eV": 0.0, "lengths_Å": {"C115–Ga1": 4.16, "Ga114–N5": 3.68, "Ga114–C115": 1.94}}, {"state": "saddle 1", "is": "a saddle", "energy_eV": 0.07, "lengths_Å": {"C115–Ga1": 3.64, "Ga114–N5": 2.76, "Ga114–C115": 1.95}, "angles_deg": {"Ga114–C115–Ga1": 76, "C115–Ga114–N5": 90}, "imaginary_wavenumber_per_cm": 33, "bonded_neighbours_Å": {"Ga1": "N5 1.84, N22 1.88, N21 1.90", "N5": "Ga1 1.84, Ga26 1.91, Ga25 1.92", "Ga114": "N6 1.94, C115 1.95, C119 1.98", "C115": "H116 1.09, H118 1.09, H117 1.09, Ga114 1.95"}, "bader_charges_e": {"Ga1": 1.56, "N5": -1.6, "Ga114": 1.41, "C115": -0.39}, "gap_eV": {"r²SCAN+rVV10": 2.62, "HSE06-D3(BJ)": 3.47}, "dipole_e_Å": 0.33}, {"state": "intermediate 1", "is": "a minimum", "energy_eV": -0.01, "lengths_Å": {"C115–Ga1": 3.27, "Ga114–N5": 2.17, "Ga114–C115": 1.97}}, {"state": "intermediate 2", "is": "a minimum", "energy_eV": 0.02, "lengths_Å": {"C115–Ga1": 3.15, "Ga114–N5": 2.16, "Ga114–C115": 1.97}}, {"state": "saddle 2", "is": "a saddle", "energy_eV": 0.2, "lengths_Å": {"C115–Ga1": 2.25, "Ga114–N5": 2.0, "Ga114–C115": 2.17}, "angles_deg": {"Ga114–C115–Ga1": 75, "C115–Ga114–N5": 92}, "imaginary_wavenumber_per_cm": 113, "bonded_neighbours_Å": {"Ga1": "N22 1.90, N5 1.92, N21 1.93, C115 2.25", "N5": "Ga25 1.92, Ga1 1.92, Ga26 1.92, Ga114 2.00", "Ga114": "C119 1.94, C115 2.17, N5 2.00, N6 2.10", "C115": "H118 1.09, H117 1.09, H116 1.11, Ga114 2.17, Ga1 2.25"}, "bader_charges_e": {"Ga1": 1.63, "N5": -1.69, "Ga114": 1.48, "C115": -0.59}, "gap_eV": {"r²SCAN+rVV10": 2.68, "HSE06-D3(BJ)": 3.51}, "dipole_e_Å": 0.38}, {"state": "the path's end", "is": "a minimum", "energy_eV": -0.2, "lengths_Å": {"C115–Ga1": 1.97, "Ga114–N5": 1.95, "Ga114–C115": 3.25}, "bonded_neighbours_Å": {"Ga1": "N22 1.96, N21 1.97, N5 2.02, C115 1.97", "N5": "Ga26 1.94, Ga114 1.95, Ga25 1.97, Ga1 2.02", "Ga114": "C119 1.93, N5 1.95, N6 1.96", "C115": "H116 1.09, H117 1.09, H118 1.09, Ga1 1.97"}, "bader_charges_e": {"Ga1": 1.54, "N5": -1.66, "Ga114": 1.45, "C115": -0.43}, "gap_eV": {"r²SCAN+rVV10": 2.63, "HSE06-D3(BJ)": 3.44}, "dipole_e_Å": 0.39}]}, "structures": {"about": "Positions in Å of the reacting groups and the atoms that hold them, with the vacuum along +z. The slab is periodic in its plane, so two bonded atoms may be printed a cell apart. The minima and saddles are r²SCAN+rVV10's.", "the path's start": "Ga1 1.60 2.71 13.62; N5 1.60 4.51 13.89; N6 4.77 4.52 13.94; N21 0.00 1.90 13.00; N22 3.20 1.93 13.00; Ga25 0.00 5.13 13.09; Ga26 3.16 5.11 13.03; Ga114 4.72 5.10 15.76; C115 3.37 4.42 16.98; H116 2.62 3.82 16.47; H117 3.85 3.82 17.75; H118 2.87 5.25 17.48; C119 6.06 6.43 16.29", "saddle 1": "Ga1 1.63 2.73 13.64; N5 1.65 4.55 13.93; N6 4.69 4.48 13.95; N21 0.02 1.92 13.01; N22 3.20 1.93 13.00; Ga25 0.02 5.14 13.12; Ga26 3.17 5.12 12.92; Ga114 3.80 4.93 15.62; C115 3.06 3.62 16.86; H116 2.77 2.68 16.39; H117 3.78 3.38 17.64; H118 2.18 4.07 17.33; C119 4.07 6.79 16.23", "saddle 2": "Ga1 1.68 2.66 13.81; N5 1.67 4.57 13.84; N6 4.56 4.46 13.99; N21 0.05 1.94 13.06; N22 3.22 1.92 12.96; Ga25 0.00 5.15 13.09; Ga26 3.20 5.15 12.82; Ga114 2.97 4.45 15.36; C115 2.17 2.54 16.00; H116 1.96 1.50 15.67; H117 3.02 2.34 16.67; H118 1.31 2.86 16.59; C119 3.09 5.68 16.86", "the path's end": "Ga1 1.61 2.53 14.02; N5 1.76 4.54 13.94; N6 4.60 4.54 13.94; N21 0.03 1.94 13.00; N22 3.17 1.94 12.99; Ga25 0.05 5.11 13.14; Ga26 3.18 5.13 12.76; Ga114 3.18 4.74 15.26; C115 1.49 2.04 15.92; H116 1.35 0.96 16.00; H117 2.39 2.29 16.50; H118 0.65 2.56 16.39; C119 3.22 5.17 17.14"}, "run_times": ["relaxations with the learned potential PET-MAD and D3(BJ) (122 atoms): 107 s on 8 vCPUs (AMD EPYC).", "search for the step's paths with the learned potential PET-MAD and D3(BJ) (122 atoms): 2,970 s on 16 vCPUs (AMD EPYC).", "r²SCAN+rVV10 relaxation in our DFT code, with the learned potential PET-MAD choosing the steps, 4 runs (122 atoms): 97 to 176 s each on 16 vCPUs (AMD EPYC, AMD EPYC 9755, Intel Xeon).", "r²SCAN+rVV10 single point in our DFT code, with a search for lower electronic states, 10 runs (122 atoms): 116 to 407 s each on 16 vCPUs (AMD EPYC, Intel Xeon).", "r²SCAN+rVV10 search for saddles and their ends in our DFT code, with the learned potential PET-MAD choosing the steps (122 atoms): 2,019 s on 16 vCPUs (Intel Xeon).", "rev-vdW-DF2 single point in our DFT code, with a search for lower electronic states, 2 runs (122 atoms): 137 to 199 s each on 16 vCPUs (Intel Xeon).", "RPBE single point in our DFT code, with a search for lower electronic states, 2 runs (122 atoms): 104 to 166 s each on 16 vCPUs (AMD EPYC, Intel Xeon).", "HSE06-D3(BJ) single point in our DFT code, with a search for lower electronic states, 2 runs (122 atoms): 1,524 to 1,939 s each on 16 vCPUs (Intel Xeon).", "ωB97M-V single point in our DFT code, with a search for lower electronic states (122 atoms): 3,394 s on 16 vCPUs (AMD EPYC).", "rev-vdW-DF2 single points on 3 structures in our DFT code, with a search for lower electronic states (122 atoms): 247 s on 16 vCPUs (AMD EPYC).", "RPBE single points on 3 structures in our DFT code, with a search for lower electronic states (122 atoms): 264 s on 16 vCPUs (AMD EPYC).", "HSE06-D3(BJ) single points on 3 structures in our DFT code, with a search for lower electronic states (122 atoms): 4,422 s on 16 vCPUs (Intel Xeon).", "ωB97M-V single points on 3 structures in our DFT code, with a search for lower electronic states (122 atoms): 11,189 s on 16 vCPUs (Intel Xeon).", "r²SCAN+rVV10 force constants by finite differences in our DFT code, 4 runs (122 atoms): 1,686 to 4,467 s each on 16 vCPUs (AMD EPYC, Intel Xeon).", "search for the lowest product with the learned potential PET-MAD and D3(BJ) (122 atoms): 508 s on 16 vCPUs (AMD EPYC).", "ωB97M-V single point in our DFT code, with a search for lower electronic states (122 atoms): 65 s on one H100."]}